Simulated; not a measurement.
{"subject": "cubic BN with Ge on 1.56% of the N sites (1.3×10²¹ cm⁻³)", "series": ["Dopants on 1.56% of the N sites of cubic BN (1.3×10²¹ cm⁻³)", "Ge on N in cubic BN"], "host": {"name": "cubic BN", "space_group": "F-43m", "conventional_vectors_ang": {"a": [3.61, 0.0, 0.0], "b": [0.0, 3.61, 0.0], "c": [0.0, 0.0, 3.61]}, "about": "Its lattice was relaxed beforehand in our DFT code, with r²SCAN.", "conduction_edge_at": "X", "valence_edge_at": "Γ"}, "cell": {"about": "One neutral dopant in a periodic cell with the undoped lattice, so the dopants form an ordered array, all of them substitutional, with no pairs, clusters or compensating defects. It doesn't show whether so much can be dissolved, or how much of it would be active in a real sample. In particular, one neutral dopant can't form a negative DX centre by taking another's electron.", "formula": "B64N63Ge", "nearest_dopants_apart_ang": 10.2, "vectors_ang": [[0.0, 7.219, 7.219], [7.219, 0.0, 7.219], [7.219, 7.219, 0.0]]}, "structure": {"method": "r²SCAN in VASP 6.6.1 (our patched build), on a k-mesh of 3×3×3, through Γ, with our own optimiser. PBEsol first relaxed 6 starts with no symmetry in a cell of 64 atoms: the dopant on its site, with its neighbours moved out or in, with a bond broken in either of two ways, and shaken. r²SCAN then relaxed the lowest few there, each with the symmetry that it nearly had, and the best once more with no symmetry and a bond stretched. The lowest, and up to three others that might be lower at this concentration, were then relaxed in this cell. A form with less symmetry is taken only if it's lower by about 0.03 eV. In r²SCAN, a dopant whose valence differs from the replaced atom's began with a moment, and unless one is given lost it, or was lower without it. A hybrid's own relaxation, which wasn't run, might trap a carrier that this leaves free.", "site": "N site, beside 4 B", "point_group": "3m", "keeps_the_site's_symmetry": false, "dopant's_move_ang": 0.05, "bonds_ang": ["B 1.810", "B 1.810", "B 1.810", "B 1.908"], "moment_bohr_magnetons": 1.0, "the_replaced_atom's_bonds_ang": ["B 1.563", "B 1.563", "B 1.563", "B 1.563"], "atoms_near_the_dopant_ang": ["Ge 0.000 0.000 0.000", "B -1.008 1.008 1.116", "B -1.008 -1.116 -1.008", "B 1.116 1.008 -1.008", "B 1.102 -1.102 1.102", "N -1.818 -0.041 -1.818", "N 0.041 1.818 -1.818", "N -1.818 1.818 0.041", "N 1.864 -0.029 1.864", "N 0.029 -1.864 1.864", "N 1.864 -1.864 0.029", "N 1.901 1.835 0.022", "N -1.835 -1.901 0.022", "N 0.022 1.835 1.901", "N -1.835 -0.022 1.901", "N 0.022 -1.901 -1.835", "N 1.901 -0.022 -1.835", "B -2.686 0.870 -0.870", "B -0.870 2.686 -0.870", "B -0.870 0.870 -2.686", "B 0.938 2.690 0.938", "B -2.690 -0.938 0.938", "B 0.938 -0.938 -2.690", "B 0.925 0.885 2.755", "B -0.885 -0.925 2.755", "B 0.925 -2.755 -0.885", "B 2.755 -0.925 -0.885", "B 2.755 0.885 0.925", "B -0.885 -2.755 0.925", "N 0.032 3.581 0.032", "N -3.581 -0.032 0.032", "N 0.032 -0.032 -3.581", "N 0.028 -0.028 3.644", "N 3.644 -0.028 0.028", "N 0.028 -3.644 0.028", "B -2.697 2.697 0.934", "B -2.697 -0.934 -2.697", "B 0.934 2.697 -2.697", "B -0.869 2.704 2.765", "B -2.704 0.869 2.765", "B -0.869 -2.765 -2.704", "B 2.765 0.869 -2.704", "B 2.765 2.704 -0.869", "B -2.704 -2.765 -0.869", "B 2.759 -2.759 0.932", "B 2.759 -0.932 2.759", "B 0.932 -2.759 2.759"], "other_forms": [{"energy_over_it_eV": 0.14, "site": "N site, beside 4 B", "point_group": "-43m", "keeps_the_site's_symmetry": true, "dopant's_move_ang": 0.0, "bonds_ang": ["B 1.831", "B 1.831", "B 1.831", "B 1.831"], "moment_bohr_magnetons": 1.0}], "notes": ["Another site or form lies close, and the other methods might prefer it."]}, "lattice_strain": {"method": "r²SCAN in VASP 6.6.1 (our patched build): the doped cell's stress, less the undoped cell's and corrected for the plane waves' cutoff and the forces left on its atoms, over the host's stiffness. This is the strain that would free the cell, to first order, averaged over the dopant's orientations. It includes the free carriers' own effect. The bands below are at the undoped lattice, and the gap's further change is the undoped host's under this strain, in r²SCAN.", "known_error": "Against measured lattices, for 17 dopants in Si, Ge, diamond, GaAs, GaSb and two oxides, the median error in the strain over the dopants' density was 0.25 Å³, or 9%, with every sign right, which passed our check. In those oxides, Nb's in SrTiO₃ was 1% too large, and Sn's in In₂O₃ 37% too small. It has no layered host.", "mean_linear_strain_percent": 0.611, "linear_strain_over_the_dopants'_density_ang3": 4.6, "gap's_further_change_eV": -0.024}, "bands": {"method": "Each method is a self-consistent run in VASP 6.6.1 (our patched build) on the structure above, with a Gaussian smearing of 0.08 eV and no spin–orbit coupling. Our own script unfolds its orbitals by projecting them on the host's Bloch states. A doped cell's band edge is where most of the weight of the host's edge state has gone, so the dopant's own states may lie in the gap beyond it. Where the dopant splits degenerate states, an edge or valley is the mean of those that fold onto one k-point of the cell. Changes are from the same cell with no dopant, and an edge's own shift is against the mean potential at the cores of the host's atoms beyond the dopant's neighbours. A share on an atom is that of the weight within all the atoms' spheres. Carriers count as free where over half of their orbital (or 35%, if that gives a whole number of them) lies on the host's few states nearest the edge, or nearly all on its nearest dozen, and the edge itself holds some. Two filled orbitals that share one such state evenly count as one. The plane waves reach 430 eV, with the PAW files B_GW, Ge_d_GW and N_GW. The array folds host states near the valence edge onto each other, and the dopant's self-consistent potential mixes them. The scattering potential is the root-mean-square matrix element between those that first become nearly level, about 0.30 eV from the edge and 0.75 Å⁻¹ apart, times the cell's volume. Where a second band is nearly level at the same wavevector, the mean includes the element with it too, which may be zero by symmetry. In the Born approximation the rate of scattering between them goes as its square. It isn't a mobility, and says nothing of scattering between other states. It's left out where the dopant mixes them strongly with further levels. Levels are from the doped cell's valence edge, and their ranges are over the k-points that were run. The dopant's own are the states with over a quarter of their weight on it, within the energies that were looked at.", "known_error": "Which of a dopant's carriers are bound, and its own levels, weren't checked against measurements, and one dopant in a cell can't be a mixture of charge states. Mo on 6.25% of In₂O₃'s In sites has no free electrons here in HSE06, though measured Mo-doped films have 2 to 5×10²⁰ cm⁻³. In our tests on F in ZnO and Al in Si, a cutoff of 620 eV with finer grids moved the meta-GGAs' change of gap, Fermi level and mass by at most 1%. For Al in 54 atoms of Si, a finer k-mesh moved HSE06's by 3%, 1% and under 1%. The array's shape matters. For 147 dopants in two shapes of cell, scaled to one concentration, r²SCAN's change of gap differed by a median of 0.012 eV (28% of it), and for one in ten by over 0.04 eV, or more than its own size.", "HSE06, a screened hybrid": {"k_mesh": "2×2×2, through Γ", "spin": "It was started with a moment, and the array's moments are all parallel. An edge's level is the two spins' mean.", "outcome": "It gives no free carriers.", "moment_bohr_magnetons": {"cell": 1.0, "in_the_dopant's_sphere": 0.3, "in_its_neighbours'": 0.28}, "undoped_gap_eV": 5.786, "gap_change_eV": 0.185, "conduction_edge": {"shift_eV": 0.008, "weight_kept_percent": 98, "on_the_dopant_percent": 2.1, "split_in_the_minority_spin_between": [{"shift_eV": -0.035, "weight_percent": 32}, {"shift_eV": 0.041, "weight_percent": 66}], "minority_spin_over_majority_eV": 0.016}, "valence_edge": {"shift_eV": -0.177, "weight_kept_percent": 84, "on_the_dopant_percent": 1.3, "split_in_the_majority_spin_between": [{"shift_eV": -0.189, "weight_percent": 84}, {"shift_eV": 1.832, "weight_percent": 8}], "minority_spin_over_majority_eV": 0.024}, "gap_between_the_cell's_filled_and_empty_bands_at_the_k_points_run_eV": 1.109, "valence_band_at_the_level_that_one_hole_for_each_dopant_would_reach": {"slope_over_the_undoped_band's": 0.85, "at_each_pair_of_k_points": [0.84, 0.84, 0.85, 0.86], "with_only_the_seven_nearest_put_down_to_the_array": 0.86, "with_the_array's_own_slowing": 0.75, "weight_kept_percent": 83, "on_the_dopant_percent": 1.1, "mostly_in_its_shell": "p", "on_the_replaced_atom_when_undoped_percent": 1.3}, "scattering_potential_for_holes_eV_ang3": 16.0, "impurity_bands_in_the_gap": [{"spin": "majority", "range_at_its_few_k_points_eV": [1.26, 1.85], "on_the_dopant_percent": 34, "on_its_neighbours_percent": 29, "can_hold_electrons": 1}, {"spin": "majority", "range_at_its_few_k_points_eV": [1.68, 2.01], "on_the_dopant_percent": 33, "on_its_neighbours_percent": 27, "can_hold_electrons": 2}, {"spin": "minority", "range_at_its_few_k_points_eV": [1.67, 2.15], "on_the_dopant_percent": 35, "on_its_neighbours_percent": 29, "can_hold_electrons": 2}, {"spin": "minority", "range_at_its_few_k_points_eV": [3.26, 3.78], "on_the_dopant_percent": 36, "on_its_neighbours_percent": 30, "can_hold_electrons": 1}], "dopant's_own_levels": [{"shell": "p", "spin": "majority", "range_at_its_few_k_points_eV": [1.26, 1.45], "on_the_dopant_percent": 35}, {"shell": "p", "spin": "majority", "range_at_its_few_k_points_eV": [1.72, 2.01], "on_the_dopant_percent": 33}, {"shell": "p", "spin": "minority", "range_at_its_few_k_points_eV": [1.67, 2.15], "on_the_dopant_percent": 35}, {"shell": "p", "spin": "minority", "range_at_its_few_k_points_eV": [3.26, 3.78], "on_the_dopant_percent": 36}], "energies_looked_at_eV": [-1.2, 9.5], "notes": ["The cell's own gap is narrower than that between these edges, since other states lie between them.", "Its k-mesh is too coarse to give a wide band's mean level or filling, and may part one such band into several entries."]}, "r²SCAN, a meta-GGA": {"k_mesh": "3×3×3, through Γ", "spin": "It was started with a moment, and the array's moments are all parallel. An edge's level is the two spins' mean.", "outcome": "It gives no free carriers.", "moment_bohr_magnetons": {"cell": 1.0, "in_the_dopant's_sphere": 0.29, "in_its_neighbours'": 0.28}, "undoped_gap_eV": 4.991, "gap_change_eV": 0.185, "conduction_edge": {"shift_eV": 0.012, "weight_kept_percent": 98, "on_the_dopant_percent": 2.0, "split_in_the_majority_spin_between": [{"shift_eV": -0.068, "weight_percent": 32}, {"shift_eV": 0.037, "weight_percent": 66}], "minority_spin_over_majority_eV": 0.018}, "valence_edge": {"shift_eV": -0.174, "weight_kept_percent": 84, "on_the_dopant_percent": 1.4, "split_in_the_majority_spin_between": [{"shift_eV": -0.185, "weight_percent": 84}, {"shift_eV": 1.763, "weight_percent": 8}], "minority_spin_over_majority_eV": 0.022}, "gap_between_the_cell's_filled_and_empty_bands_at_the_k_points_run_eV": 0.474, "valence_band_at_the_level_that_one_hole_for_each_dopant_would_reach": {"slope_over_the_undoped_band's": 0.85, "at_each_pair_of_k_points": [0.84, 0.83, 0.84, 0.86], "with_only_the_seven_nearest_put_down_to_the_array": 0.85, "with_the_array's_own_slowing": 0.74, "weight_kept_percent": 83, "on_the_dopant_percent": 1.1, "mostly_in_its_shell": "p", "on_the_replaced_atom_when_undoped_percent": 1.3}, "scattering_potential_for_holes_eV_ang3": 15.0, "impurity_bands_in_the_gap": [{"spin": "majority", "mean_eV": 1.42, "range_eV": [1.19, 1.75], "filled_percent": 100, "on_the_dopant_percent": 32, "on_its_neighbours_percent": 28, "can_hold_electrons": 1}, {"spin": "majority", "mean_eV": 1.74, "range_eV": [1.6, 1.94], "filled_percent": 100, "on_the_dopant_percent": 33, "on_its_neighbours_percent": 27, "can_hold_electrons": 2}, {"spin": "minority", "mean_eV": 1.82, "range_eV": [1.64, 2.05], "filled_percent": 100, "on_the_dopant_percent": 35, "on_its_neighbours_percent": 28, "can_hold_electrons": 2}, {"spin": "minority", "mean_eV": 2.78, "range_eV": [2.53, 3.01], "filled_percent": 0, "on_the_dopant_percent": 36, "on_its_neighbours_percent": 28, "can_hold_electrons": 1}], "dopant's_own_levels": [{"shell": "p", "lies": "in the gap", "spin": "majority", "mean_eV": 1.63, "range_eV": [1.31, 1.94], "filled_percent": 100, "on_the_dopant_percent": 33}, {"shell": "p", "lies": "in the gap", "spin": "minority", "mean_eV": 1.81, "range_eV": [1.64, 2.05], "filled_percent": 100, "on_the_dopant_percent": 35}, {"shell": "p", "lies": "in the gap", "spin": "minority", "mean_eV": 2.78, "range_eV": [2.63, 3.01], "filled_percent": 0, "on_the_dopant_percent": 36}], "energies_looked_at_eV": [-1.1, 8.7], "notes": ["The cell's own gap is narrower than that between these edges, since other states lie between them."]}, "TASK, a meta-GGA made for band gaps": {"k_mesh": "3×3×3, through Γ", "spin": "It was started with a moment, and the array's moments are all parallel. An edge's level is the two spins' mean.", "outcome": "It gives no free carriers.", "moment_bohr_magnetons": {"cell": 1.0, "in_the_dopant's_sphere": 0.31, "in_its_neighbours'": 0.27}, "undoped_gap_eV": 5.445, "gap_change_eV": 0.183, "conduction_edge": {"shift_eV": 0.009, "weight_kept_percent": 98, "on_the_dopant_percent": 2.1, "split_in_the_majority_spin_between": [{"shift_eV": -0.089, "weight_percent": 32}, {"shift_eV": 0.039, "weight_percent": 66}], "minority_spin_over_majority_eV": 0.023}, "valence_edge": {"shift_eV": -0.174, "weight_kept_percent": 84, "on_the_dopant_percent": 1.4, "split_in_the_majority_spin_between": [{"shift_eV": -0.186, "weight_percent": 84}, {"shift_eV": 1.866, "weight_percent": 8}], "minority_spin_over_majority_eV": 0.024}, "gap_between_the_cell's_filled_and_empty_bands_at_the_k_points_run_eV": 0.508, "valence_band_at_the_level_that_one_hole_for_each_dopant_would_reach": {"slope_over_the_undoped_band's": 0.85, "at_each_pair_of_k_points": [0.84, 0.83, 0.84, 0.86], "with_only_the_seven_nearest_put_down_to_the_array": 0.85, "with_the_array's_own_slowing": 0.74, "weight_kept_percent": 83, "on_the_dopant_percent": 1.1, "mostly_in_its_shell": "p", "on_the_replaced_atom_when_undoped_percent": 1.3}, "scattering_potential_for_holes_eV_ang3": 16.0, "impurity_bands_in_the_gap": [{"spin": "majority", "mean_eV": 1.55, "range_eV": [1.36, 1.94], "filled_percent": 100, "on_the_dopant_percent": 34, "on_its_neighbours_percent": 27, "can_hold_electrons": 1}, {"spin": "majority", "mean_eV": 1.85, "range_eV": [1.7, 2.04], "filled_percent": 100, "on_the_dopant_percent": 34, "on_its_neighbours_percent": 26, "can_hold_electrons": 2}, {"spin": "minority", "mean_eV": 1.94, "range_eV": [1.75, 2.19], "filled_percent": 100, "on_the_dopant_percent": 35, "on_its_neighbours_percent": 27, "can_hold_electrons": 2}, {"spin": "minority", "mean_eV": 2.97, "range_eV": [2.7, 3.21], "filled_percent": 0, "on_the_dopant_percent": 37, "on_its_neighbours_percent": 27, "can_hold_electrons": 1}], "dopant's_own_levels": [{"shell": "p", "lies": "in the gap", "spin": "majority", "mean_eV": 1.75, "range_eV": [1.46, 2.04], "filled_percent": 100, "on_the_dopant_percent": 34}, {"shell": "p", "lies": "in the gap", "spin": "minority", "mean_eV": 1.94, "range_eV": [1.75, 2.19], "filled_percent": 100, "on_the_dopant_percent": 35}, {"shell": "p", "lies": "in the gap", "spin": "minority", "mean_eV": 2.97, "range_eV": [2.81, 3.21], "filled_percent": 0, "on_the_dopant_percent": 37}], "energies_looked_at_eV": [-1.2, 9.1], "notes": ["The cell's own gap is narrower than that between these edges, since other states lie between them."]}, "LAK, a meta-GGA made for gaps and bonding": {"k_mesh": "3×3×3, through Γ", "spin": "It was started with a moment, and the array's moments are all parallel. An edge's level is the two spins' mean.", "outcome": "It gives no free carriers.", "moment_bohr_magnetons": {"cell": 1.0, "in_the_dopant's_sphere": 0.33, "in_its_neighbours'": 0.27}, "undoped_gap_eV": 5.527, "gap_change_eV": 0.175, "conduction_edge": {"shift_eV": 0.0, "weight_kept_percent": 98, "on_the_dopant_percent": 2.0, "split_in_the_majority_spin_between": [{"shift_eV": -0.094, "weight_percent": 32}, {"shift_eV": 0.029, "weight_percent": 66}], "minority_spin_over_majority_eV": 0.023}, "valence_edge": {"shift_eV": -0.175, "weight_kept_percent": 84, "on_the_dopant_percent": 1.4, "split_in_the_majority_spin_between": [{"shift_eV": -0.188, "weight_percent": 84}, {"shift_eV": 1.812, "weight_percent": 8}], "minority_spin_over_majority_eV": 0.026}, "gap_between_the_cell's_filled_and_empty_bands_at_the_k_points_run_eV": 0.659, "valence_band_at_the_level_that_one_hole_for_each_dopant_would_reach": {"slope_over_the_undoped_band's": 0.84, "at_each_pair_of_k_points": [0.84, 0.83, 0.84, 0.86], "with_only_the_seven_nearest_put_down_to_the_array": 0.85, "with_the_array's_own_slowing": 0.74, "weight_kept_percent": 83, "on_the_dopant_percent": 1.1, "mostly_in_its_shell": "p", "on_the_replaced_atom_when_undoped_percent": 1.3}, "scattering_potential_for_holes_eV_ang3": 15.0, "impurity_bands_in_the_gap": [{"spin": "majority", "mean_eV": 1.43, "range_eV": [1.19, 1.74], "filled_percent": 100, "on_the_dopant_percent": 32, "on_its_neighbours_percent": 28, "can_hold_electrons": 1}, {"spin": "majority", "mean_eV": 1.79, "range_eV": [1.65, 1.99], "filled_percent": 100, "on_the_dopant_percent": 34, "on_its_neighbours_percent": 27, "can_hold_electrons": 2}, {"spin": "minority", "mean_eV": 1.89, "range_eV": [1.72, 2.13], "filled_percent": 100, "on_the_dopant_percent": 35, "on_its_neighbours_percent": 29, "can_hold_electrons": 2}, {"spin": "minority", "mean_eV": 3.02, "range_eV": [2.78, 3.25], "filled_percent": 0, "on_the_dopant_percent": 36, "on_its_neighbours_percent": 30, "can_hold_electrons": 1}], "dopant's_own_levels": [{"shell": "p", "lies": "in the gap", "spin": "majority", "mean_eV": 1.67, "range_eV": [1.32, 1.99], "filled_percent": 100, "on_the_dopant_percent": 33}, {"shell": "p", "lies": "in the gap", "spin": "minority", "mean_eV": 1.89, "range_eV": [1.72, 2.13], "filled_percent": 100, "on_the_dopant_percent": 35}, {"shell": "p", "lies": "in the gap", "spin": "minority", "mean_eV": 3.02, "range_eV": [2.88, 3.25], "filled_percent": 0, "on_the_dopant_percent": 36}], "energies_looked_at_eV": [-1.1, 9.2], "notes": ["The cell's own gap is narrower than that between these edges, since other states lie between them."]}, "agreement": "The methods agree on the number of free carriers. At the undoped lattice the gap widens in HSE06, r²SCAN, TASK and LAK."}, "run_times": ["PBEsol relaxation of a doped cell in VASP, 6 runs (64 atoms): 102 to 173 s each on 8 vCPUs (AMD EPYC).", "r²SCAN relaxation of a doped cell in VASP (64 atoms): 510 s on 8 vCPUs (AMD EPYC).", "r²SCAN relaxation of a doped cell in VASP, 3 runs (64 to 128 atoms): 798 to 2,097 s each on 32 vCPUs (AMD EPYC, Intel Xeon).", "r²SCAN relaxation of a doped cell in VASP (64 atoms): 138 s on 16 vCPUs (Intel Xeon).", "r²SCAN bands of the doped cell in VASP (128 atoms): 639 s on 32 vCPUs (AMD EPYC).", "r²SCAN bands of the undoped cell in VASP (128 atoms): 420 s on 32 vCPUs (AMD EPYC).", "TASK bands of the doped cell in VASP (128 atoms): 1,138 s on 32 vCPUs (AMD EPYC).", "TASK bands of the undoped cell in VASP (128 atoms): 553 s on 32 vCPUs (Intel Xeon).", "LAK bands of the doped cell in VASP (128 atoms): 1,151 s on 32 vCPUs (AMD EPYC).", "LAK bands of the undoped cell in VASP (128 atoms): 364 s on 32 vCPUs (AMD EPYC).", "HSE06 bands of the doped cell in VASP (128 atoms): 10,852 s on 32 vCPUs (Intel Xeon).", "HSE06 bands of the undoped cell in VASP (128 atoms): 5,650 s on 32 vCPUs (AMD EPYC).", "r²SCAN stress of the doped cell in VASP (128 atoms): 927 s on 16 vCPUs (Intel Xeon).", "r²SCAN stress of the undoped cell in VASP (128 atoms): 517 s on 16 vCPUs (AMD EPYC)."]}